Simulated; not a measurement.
{"formula": "CsRb3K2F6", "space_group": "C2/m", "property": "spin–orbit splittings at the band edges", "method": {"name": "r²SCAN with spin–orbit coupling", "program": "dft", "known_error": "In our tests on 11 semiconductors with no atom heavier than tellurium, r²SCAN's split-off energies were typically 5% under the measured ones (in Carrier and Wei, arXiv:cond-mat/0403409), while its gaps are usually too narrow, and its spin splittings have had only one test against measurement (Sakano et al., arXiv:1205.3005)."}, "notes": ["The bands, and so the gap, were made self-consistent with spin–orbit coupling, with no atom moved.", "The crystal has an inversion, which with time reversal keeps every level twofold, so no band's spins are split.", "Coordinates of k are in the reciprocal axes of the conventional cell.", "The remaining notes are on the crystal's structure and ground state.", "The gap of a halide in r²SCAN is typically 25 to 35% too narrow, by our tests."], "structure": {"cell": {"a": 6.87, "b": 11.885, "c": 6.86, "beta": 109.59}, "sites": [["Cs", "2a", 0, 0, 0], ["Rb", "2d", 0, 0.5, 0.5], ["Rb", "4h", 0, 0.1644, 0.5], ["K", "4g", 0, 0.333, 0], ["F", "4i", 0.2729, 0, 0.7555], ["F", "8j", 0.2406, 0.3226, 0.7547]], "relaxed_in": "r²SCAN", "starting_structure": "a calculated one from the Alexandria database"}, "values": {"r²SCAN_gap_without_the_coupling_eV": 6.34, "r²SCAN_gap_with_the_coupling_eV": 6.31, "valence_top_at": "zone-boundary point k = (0.5, 0.5, −0.5)", "conduction_bottom_at": "Γ", "valence_spin_splitting_meV": 0, "valence_spin_splitting_coefficient_α_eV_Å": 0, "conduction_spin_splitting_meV": 0, "conduction_spin_splitting_coefficient_α_eV_Å": 0}, "ground_state": {"method": "r²SCAN", "program": "dft", "energy_above_hull_meV_per_atom": 15, "magnetic_order": "none"}, "notes_on_the_results": {"notes": ["Without the coupling, the valence edge at the zone-boundary point k = (0.5, 0.5, −0.5) has three levels within 85 meV. With it, the second pair of levels there lies 58 meV lower than the first, and the third 159 meV lower. The closest fit to one threefold level has a split-off energy of 116 meV. That doesn't count as a value, since without the coupling another level lies only 199 meV beyond them, and may be among those pairs.", "Without the coupling, the conduction edge isn't a threefold level that lies clear of the other bands, so it gets no split-off energy."]}, "run_times": {"this_property": ["r²SCAN+SOC single point with band energies (12 atoms, 36 k-points, with a search for the band edges over many further k-points): 22 s on 16 vCPUs (Intel Xeon)."]}}